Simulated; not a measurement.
{"formula": "PbU3O8", "space_group": "P-1", "property": "refractive index and optical absorption", "method": {"name": "r²SCAN+U by independent particles, moved to HSE06's gap, without excitons, local fields, phonons or spin–orbit coupling", "program": "dft", "known_error": "We have no test on magnets, and in our tests on 54 other crystals with direct gaps over 1.2 eV, it missed the refractive index measured below the gap by 3% on average."}, "notes": ["Spin–orbit coupling, which is left out, splits a partly filled f shell, and may change the gap and this spectrum markedly.", "The onsets share the error of HSE06's gap. We have no test on such magnets, and in our tests on four magnetic dioxides of actinides HSE06 missed the measured gap by 0.3 eV on average.", "Coordinates of k are in the reciprocal axes of the conventional cell.", "The remaining notes are on the crystal's structure and ground state.", "The ground state's moments on uranium are the spins alone, without the orbital moments that spin–orbit coupling brings. The real moments on uranium, and their order, may be quite different, or they may vanish.", "In our tests on UO₂, CeO₂ and CeF₃, the gap in r²SCAN+U was about 1 to 3 eV too narrow (against the measured gaps in Chen and Kaltsoyannis, J. Phys. Chem. C 126, 11426, 2022; Lukens et al., Chemical Science, 2023; and Itoh et al., Journal of Luminescence, 2009).", "With spin–orbit coupling a gap in r²SCAN+U is usually too narrow, so it needn't be nearer the real one than the gap without.", "r²SCAN+U can choose the wrong magnetic order, or give one to a crystal that really has none.", "With a U, an order of the f orbitals can distort a crystal far more than it really does."], "structure": {"cell": {"a": 3.856, "b": 6.668, "c": 6.872, "alpha": 110.37, "beta": 90.31, "gamma": 90.04}, "sites": [["Pb", "1a", 0, 0, 0], ["U", "1e", 0.5, 0.5, 0], ["U", "1f", 0.5, 0, 0.5], ["U", "1g", 0, 0.5, 0.5], ["O", "2i", 0.0198, 0.1485, 0.4026], ["O", "2i", 0.0322, 0.5899, 0.8611], ["O", "2i", 0.4687, 0.604, 0.3784], ["O", "2i", 0.4831, 0.1597, 0.8545]], "relaxed_in": "r²SCAN+U (U = 1 eV on uranium)", "starting_structure": "a calculated one, made by putting other elements into a structure from the Materials Project or the Crystallography Open Database and relaxing it with the learned potential PET-OMat"}, "values": {"refractive_index_at_long_wavelengths": 2.43, "electronic_permittivity": 5.88, "refractive_index_at_589_nm": 2.73, "refractive_index_at_589_nm_by_polarisation": {"nearly perpendicular to the ab plane": 2.56, "at 16° from a": 2.64, "at 16° from b": 2.97}, "birefringence_at_long_wavelengths": 0.141, "birefringence_at_589_nm": 0.408, "abbe_number": null, "onset_of_direct_absorption_at_1_per_μm_eV": 1.98, "onset_above_band_gap_eV": 0.11, "onset_of_direct_absorption_at_10_per_μm_eV": 2.39, "direct_absorption_at_589_nm_per_μm": 2.8, "efficiency_of_an_ideal_solar_cell_0.5_μm_thick_by_direct_absorption_percent": 21.5}, "ground_state": {"method": "r²SCAN+U", "program": "dft", "energy_above_hull_meV_per_atom": 9, "magnetic_order": "ferromagnetic"}, "notes_on_the_results": {"notes": ["Every transition is moved up by 1.05 eV, which makes the least direct gap 1.96 eV, as in HSE06. The band gap in HSE06 is 1.87 eV, and without phonons nothing is absorbed between the two.", "The transition across r²SCAN+U's least direct gap, at the zone-boundary point k = (0.5, −0.5, 0), is weak: its Kane energy 2|p|²/m is 0.04 eV, as a mean over polarisations. No transition at that point up to 3.0 eV higher has a mean Kane energy of 1 eV.", "Some polarisation reaches 1 per μm at 1.96 eV, and at 2.18 eV all of them do, a spread of 0.22 eV. The first polarisation lies at 53° from b and the last at 12° from a, 82° apart.", "Up to 9 eV, the mean ε₂, smoothed by 0.1 eV, has peaks of 2.5 at 2.5 eV, 5.1 at 5.5 eV and 6.8 at 7.9 eV.", "Light of 589 nm lies above the direct gap, so the index there is the real part of a complex one, which we haven't tested and which can change fast with the wavelength. The mean index doesn't rise from 656 nm to 486, where it is 2.65 and 2.44, so it has no Abbe number.", "Sunlight (AM1.5G) offers 17.7 mA/cm² above the band gap of 1.87 eV, of which a film 500 nm thick on a mirror, with no reflection at its front, absorbs 14.9 by direct transitions. With only the radiative loss of a perfect absorber with that gap, a film's efficiency would be 21.5%. That is as uncertain as the absorption near the edge.", "The shift exceeds the gap that it corrects, so the strength of the absorption near the edge is uncertain. Where that absorption is strong, the index is uncertain too, even at long wavelengths. In a magnet one shift for all transitions is crude, and those within an ion's own shell, which colour many such crystals, are missing. With Pb and uranium, spin–orbit coupling could lower the edge by anything from almost nothing to about 1.2 eV, and no value from this spectrum is corrected for that. If p, d or f levels of Pb and uranium form a band edge, spin–orbit coupling mixes them, which can brighten a weak or forbidden transition, though not one that parity forbids, and can shrink the spread between polarisations. r²SCAN+U misplaces the f levels of uranium, so the transitions from or to them are unreliable.", "The remaining notes are on the crystal's structure and ground state.", "The crystal's relaxation began in space group Cmmm with 12 atoms in the primitive cell, and didn't keep that symmetry."]}, "run_times": {"this_property": ["HSE06 single point with band energies, 2 runs (12 atoms, 48 k-points, bands at 6 k-points, spin-polarised): 9.2 to 15 min each on 16 vCPUs (Intel Xeon).", "PBEsol+U single point, 2 runs (12 atoms, 16 k-points, spin-polarised): 29 to 87 s each on 4 vCPUs (Intel Xeon).", "PBEsol+U search for the lowest filling of the orbitals (12 atoms, 16 k-points, spin-polarised, light settings): 1.8 min on 4 vCPUs (Intel Xeon).", "r²SCAN+U single point with independent-particle optics, 2 runs (12 atoms, 360 k-points, spin-polarised): 4.6 min (1 k-point for the optics, 52 empty bands) and 20 min (73 empty bands, k·p interpolation between the k-points) on 16 vCPUs (Intel Xeon).", "Together these used 13 vCPU-hours."]}}